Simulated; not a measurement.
{"formula": "AgBi4F13", "space_group": "I-4", "property": "dielectric response", "method": {"name": "r²SCAN perturbation theory, at 0 K", "program": "dft", "known_error": "In our tests of r²SCAN on salts of Pb or Bi, without spin–orbit coupling, the static permittivity was typically 17% from the measured one and up to 68% (12 crystals), and no electronic permittivity under 10 was compared with a measurement."}, "notes": ["The indices and the reflectance, at normal incidence, hold well below the gap and above the vibrations, and the polarisability is by Clausius and Mossotti's relation. A single permittivity is a mean over directions, and the single index and the reflectance follow from the mean electronic permittivity. The principal indices are listed lowest first, and the birefringence is their spread.", "Tensors have x along a and y in the plane of a and b, and a Born tensor is that of the atom at its site's listed position, with a row for each direction of the field. An element's sites are numbered in the structure's order.", "The listed frequencies are harmonic, at Γ and transverse, with each degenerate set given once. Stability away from Γ wasn't calculated.", "The static permittivity is for a cell that keeps its shape, so it leaves out any part from a piezoelectric strain.", "The remaining notes are on the crystal's structure and ground state.", "r²SCAN puts Cu's and Ag's filled d levels too high, so such a compound's gap is typically 1 to 2 eV too narrow, and can close.", "With spin–orbit coupling a gap in r²SCAN is usually too narrow, so it needn't be nearer the real one than the gap without."], "values": {"static_permittivity": 30.9, "electronic_permittivity": 3.28, "ionic_permittivity": 27.7, "refractive_index": 1.81, "principal_refractive_indices": [1.811, 1.811, 1.813], "birefringence": 0.002, "reflectance_below_the_gap": 0.083, "electronic_polarisability_Å3_per_formula_unit": 25.8, "static_permittivity_tensor": [[36.3, 0, 0], [0, 36.3, 0], [0, 0, 20.3]], "electronic_permittivity_tensor": [[3.28, 0, 0], [0, 3.28, 0], [0, 0, 3.29]], "born_charges_e": [{"site": "Ag", "mean": 1.46, "tensor": [[1.26, 0.03, 0], [-0.03, 1.26, 0], [0, 0, 1.87]]}, {"site": "Bi", "mean": 4.57, "tensor": [[4.22, -0.28, -0.12], [-0.28, 5.03, 0.22], [-0.24, 0.19, 4.46]]}, {"site": "F1", "mean": -1.68, "tensor": [[-1.54, -0.1, 0], [0.1, -1.54, 0], [0, 0, -1.97]]}, {"site": "F2", "mean": -1.53, "tensor": [[-1.54, -0.41, -0.13], [-0.2, -1.36, -0.58], [-0.03, -0.61, -1.68]]}, {"site": "F3", "mean": -1.47, "tensor": [[-1.8, -0.65, 0.18], [-0.8, -1.41, -0.3], [0.11, -0.24, -1.22]]}, {"site": "F4", "mean": -1.51, "tensor": [[-1.6, -0.36, 0.33], [-0.45, -1.4, -0.36], [0.49, -0.28, -1.53]]}], "infrared_active_frequencies_cm-1": [48, 71, 79, 93, 110, 112, 133, 147, 153, 154, 171, 172, 206, 211, 228, 230, 247, 273, 285, 312, 312, 331, 344, 363, 418, 456], "permittivity_that_each_adds": [2.77, 0.15, 2.91, 9.74, 0.0, 0.12, 2.17, 2.32, 1.62, 2.47, 1.24, 0.83, 0.08, 0.66, 0.22, 0.0, 0.02, 0.0, 0.02, 0.08, 0.03, 0.01, 0.11, 0.01, 0.06, 0.0], "other_optical_frequencies_cm-1": [67, 98, 131, 137, 178, 211, 240, 267, 281, 325, 340, 378], "highest_polar_longitudinal_frequency_cm-1": 458}, "structure": {"cell": {"a": 9.093, "c": 6.043}, "sites": [["Ag", "2a", 0, 0, 0], ["Bi", "8g", 0.0618, 0.2976, 0.5095], ["F", "2c", 0, 0.5, 0.25], ["F", "8g", 0.0665, 0.3588, 0.8935], ["F", "8g", 0.0834, 0.8588, 0.6871], ["F", "8g", 0.1204, 0.7704, 0.2765]], "relaxed_in": "r²SCAN", "starting_structure": "a guess, made by putting other elements into another crystal's structure, and relaxing or resizing it with learned potentials"}, "ground_state": {"method": "r²SCAN", "program": "dft", "energy_above_hull_meV_per_atom": 0, "magnetic_order": "none"}, "notes_on_the_results": {"notes": ["Of the 27.7 that the ions add to the mean permittivity, 9.74 comes from the vibration at 93 cm⁻¹ (kinetic energy 60% Bi and 36% F), 2.91 from that at 79 cm⁻¹ (72% Bi, 17% F and 10% Ag) and 2.77 from that at 48 cm⁻¹ (74% Ag and 18% Bi). The polar vibrations' mean frequency, weighted by what each adds and taken over inverse squares, is 91 cm⁻¹.", "The lowest optical vibration's kinetic energy is 74% Ag and 18% Bi, and the highest one's 97% F."]}, "run_times": {"this_property": ["r²SCAN DFPT Γ-point phonons, permittivity and Born charges with their ground state (18 atoms, 45 k-points, further k-points of its own for the field's response): 49 s on 16 vCPUs (AMD EPYC)."]}}